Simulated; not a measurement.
{"formula": "Ca3Al2Sb4", "space_group": "Pnnm", "property": "band gap", "method": {"name": "HSE06, without phonons or spin–orbit coupling, but for the values that name the coupling", "program": "dft"}, "notes": ["The change that spin–orbit coupling makes to the gap is from HSE06 made self-consistent with it.", "In our tests on 16 gaps under 4 eV, HSE06 with the coupling was 0.2 eV narrower than measured on average, and it can be 1 eV narrower in an ionic crystal.", "The remaining notes are on the crystal's structure and ground state.", "The ground state's two gaps alone don't show whether spin–orbit coupling has inverted the bands."], "caution": "The crystal's structure or ground state is in some doubt; see the notes after the results.", "values": {"band_gap_eV": 0.58, "gap_type": "direct", "valence_top_at": "Γ", "conduction_bottom_at": "Γ", "least_direct_gap_eV": 0.58, "band_gap_with_spin_orbit_eV": 0.43, "least_direct_gap_with_spin_orbit_eV": 0.43}, "structure": {"cell": {"a": 6.927, "b": 16.822, "c": 4.467}, "sites": [["Ca", "2a", 0, 0, 0], ["Ca", "4g", 0.2746, 0.1964, 0], ["Al", "4g", 0.1366, 0.4138, 0], ["Sb", "4g", 0.2385, 0.833, 0], ["Sb", "4g", 0.2437, 0.5679, 0]], "relaxed_in": "r²SCAN+rVV10", "starting_structure": "a calculated one from the Alexandria database"}, "ground_state": {"method": "r²SCAN+rVV10", "program": "dft", "energy_above_hull_meV_per_atom": 4, "band_gap_eV": 0.38, "band_gap_with_spin_orbit_eV": 0.24, "magnetic_order": "none"}, "notes_on_the_results": {"notes": ["The remaining notes are on the crystal's structure and ground state.", "Learned potentials relaxed some other structures of this formula and put them higher, and DFT didn't calculate them, so one may still be lower."], "on_the_method": {"known_error": "In our tests on 27 semiconductors to which it gave under 1 eV, HSE06 missed the measured gap by 0.2 eV on average."}}, "run_times": {"this_property": ["HSE06 single point with band energies (18 atoms, 30 k-points, bands at 2 k-points): 32 s on 32 vCPUs (AMD EPYC).", "HSE06 single point with band energies, 2 runs (18 atoms): 22 s (8 k-points, bands at 2 k-points) and 41 s (18 k-points, bands at 3 k-points) on 16 vCPUs (AMD EPYC).", "HSE06+SOC single point (18 atoms, 18 k-points): 87 s on 32 vCPUs (AMD EPYC).", "HSE06+SOC single point with band energies (18 atoms, 18 k-points, bands at 5 k-points): 7.1 min on 16 vCPUs (AMD EPYC).", "Together these used 3.2 vCPU-hours."]}}